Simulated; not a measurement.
{"material": "amorphous SiO₂/largely crystalline HfO₂ with an oxide layer of 75% Ta and 25% Sc", "family": "dipole layers between amorphous silica and largely crystalline hafnia", "design": {"dopant": "Sc", "codopant": "Ta", "share": 75}, "added_cations_1e14_per_cm2": {"Sc": 1.81, "Ta": 5.44}, "method": "Learned potentials made this structure. NEP89 quenched the two films, and PET-MAD relaxed them, and then, with every mass set to 25 u, melted the middle of the stack at 5000 K, held it at 3200 K for 4.5 ps, cooled it to 1400 K in 9 ps and then to 100 K, and relaxed it. r²SCAN at 500 eV (PAW, Γ point, dipole correction) then relaxed it for up to 12 steps, towards 0.12 eV/Å. Atoms tagged 0 stayed where the potentials put them, and those tagged 2 moved as one body. The undoped stacks' and crystalline oxides' values were calculated beforehand in the DFT code, with the same PAW files. A threshold shift is the vacuum step of a blank, which is the same stack with a layer of HfO₂, less this stack's.", "check_against_measurements": "This method missed its check: for six elements, differences between mean shifts were 0.32 V off, where 0.25 was allowed and predicting no change gives 0.44. That supports a large change's direction, and not its size. The other quantities are unchecked. Measured with Sc alone, in other stacks: −0.05 V for a whole film of its oxide, with fixed charge taken out (Adachi et al., ECS Transactions 11(4), 157, 2007).", "limits": "There is no silicon channel, gate metal or fixed charge, and the layer was put at the interface by hand. The potentials have no explicit long-range electrostatics. PET-MAD's energies favour large dipoles more than r²SCAN's do, so it probably exaggerates differences between layers. The slab's free faces can set its gap. The melt's height is fixed by an assumed volume for each oxide, which the added thickness mostly repeats.", "note": "This is one small glass. Its step scatters from glass to glass by 0.6 to 1.2 V, depending on the layer, so only the mean of many is a prediction. A state's shares are as the DFT code divides it among the atoms, and another division would give other shares.", "zero_of_the_shifts": "The blank only adds HfO₂ to HfO₂, which should shift nothing, yet its vacuum step lies 0.26 ± 0.05 V from that of the stack with no layer, for an unknown cause. So the zero of these shifts is unsure by about that much, and those from the blank were mostly more negative than the measured ones. This layer's mean shift is negative from the blank and positive from the stack with no layer, so the calculation doesn't show which way it moves a threshold.", "threshold_shift_of_all_cells_V": {"mean": -0.075, "standard_error": 0.071, "cells": 124, "mean_from_the_stack_with_no_layer": 0.193}, "r2SCAN": {"vacuum_step_hafnia_less_silica_eV": -1.536, "slab_gap_eV": 4.098, "highest_filled_state_shares": {"O": 0.95, "Si": 0.02, "Hf": 0.01, "Sc": 0.01, "Ta": 0.01}, "lowest_empty_state_shares": {"O": 0.36, "Si": 0.0, "Hf": 0.13, "Sc": 0.01, "Ta": 0.49}, "threshold_shift_V": -0.048, "largest_force_left_eV_per_angstrom": 0.063, "dopants": {"Sc": {"effective_coordination_number": 4.86, "oxygen_bond_angstrom": 2.073, "share_of_its_oxygens_on_Si": 0.75, "share_of_its_oxygens_on_Hf": 0.0}, "Ta": {"effective_coordination_number": 4.94, "oxygen_bond_angstrom": 1.935, "share_of_its_oxygens_on_Si": 0.33, "share_of_its_oxygens_on_Hf": 0.52}}, "Si_O_Si_bridges": 41, "oxygens_on_one_Si": 14, "O_O_bonds": 0}, "structure_from_the_learned_potentials": {"cell_angstrom": [10.5, 10.5, 29.0], "elements": "O O Si O O O O Si O O O Si O O O Si O Si Si O O O O O O O Si O Si Si O O O Si O O Si O Si O Si O O O O Si O O Si O Si O O O O Si O O Si O O Si Si O O Si Si O Si Si O O O Hf O Hf O Hf Hf Hf Hf Hf O O O O O Hf O O O O O O O Hf O Hf O Hf O Hf O O Hf O Hf O Hf O O O Hf O O O O Hf O O O O O Hf O Hf Hf O O O Hf O Hf O O O O Hf O Hf O O O O Sc O O Sc Ta O O O O O O O O O Ta O Ta Ta O Ta O O Ta O O O", "tags": "01110110011110011111010011011001010100000110011000001100011110110000110111122212122222121112121122212221112212111122212212121121121111112222212111111111111111111111111111", "positions_angstrom": [[8.967, 6.445, 8.159], [0.377, 10.455, 12.873], [1.344, 2.646, 11.616], [5.049, 6.903, 9.628], [9.405, 0.626, 8.045], [8.493, 5.06, 12.907], [9.083, 4.907, 10.269], [9.169, 3.607, 6.29], [5.308, 5.463, 5.331], [5.687, 9.909, 15.19], [9.828, 0.808, 15.273], [8.061, 5.6, 14.362], [4.947, 6.196, 14.393], [7.286, 8.563, 7.923], [1.901, 3.538, 7.572], [1.339, 10.321, 11.573], [8.603, 0.588, 10.459], [2.052, 4.343, 8.977], [9.67, 10.402, 9.457], [3.296, 9.75, 9.964], [4.008, 9.13, 7.412], [3.63, 4.751, 9.166], [6.119, 5.39, 7.764], [0.86, 5.498, 8.832], [3.518, 8.477, 13.754], [9.328, 9.014, 14.288], [3.455, 10.267, 8.407], [7.771, 2.92, 11.478], [2.498, 7.667, 12.678], [6.698, 5.622, 6.212], [3.082, 10.198, 5.25], [0.618, 0.035, 10.135], [2.336, 0.606, 7.583], [9.623, 0.066, 13.87], [7.866, 4.524, 5.865], [2.19, 1.232, 11.675], [9.377, 0.523, 6.418], [7.292, 7.122, 5.856], [1.704, 3.716, 5.969], [3.676, 7.601, 5.116], [1.979, 0.696, 5.989], [1.889, 8.815, 11.727], [5.716, 7.528, 12.178], [3.804, 6.419, 7.296], [4.608, 0.813, 8.93], [4.919, 2.012, 12.873], [5.856, 9.371, 10.4], [8.884, 2.026, 5.966], [8.414, 7.812, 8.833], [9.402, 3.874, 7.875], [4.685, 5.792, 8.487], [0.396, 0.261, 5.841], [1.724, 3.444, 10.272], [4.386, 3.496, 12.641], [2.661, 4.949, 5.406], [9.754, 5.168, 8.78], [0.123, 4.007, 5.608], [10.262, 2.348, 11.603], [8.78, 1.688, 11.644], [6.45, 5.104, 11.246], [7.606, 7.477, 10.207], [7.172, 8.71, 6.289], [7.941, 4.559, 11.419], [4.995, 0.986, 11.636], [8.358, 9.813, 5.92], [4.127, 9.036, 5.795], [3.829, 6.07, 5.713], [2.122, 2.226, 5.413], [6.056, 7.76, 10.602], [4.752, 0.026, 10.36], [5.762, 9.239, 5.623], [9.601, 8.81, 9.189], [9.279, 1.854, 18.081], [3.625, 3.012, 18.165], [6.014, 6.988, 16.763], [3.862, 9.268, 22.349], [0.361, 5.386, 23.829], [2.109, 1.431, 23.452], [3.854, 8.532, 18.37], [7.358, 4.024, 22.359], [5.681, 5.248, 19.512], [2.111, 6.683, 23.457], [9.1, 5.434, 21.877], [7.362, 7.831, 23.884], [9.098, 0.183, 21.866], [0.36, 7.829, 23.88], [3.655, 1.628, 19.762], [0.36, 4.02, 22.354], [7.6, 9.403, 20.004], [2.324, 7.218, 18.774], [3.826, 1.457, 14.05], [5.613, 8.153, 22.068], [2.061, 9.688, 18.112], [2.109, 5.433, 21.874], [4.213, 1.785, 16.656], [0.447, 8.206, 18.562], [7.358, 2.578, 23.882], [7.36, 9.269, 22.349], [9.107, 2.907, 22.065], [9.037, 5.709, 19.715], [9.109, 8.153, 22.065], [0.359, 9.268, 22.35], [7.355, 0.136, 23.823], [0.348, 4.304, 20.317], [7.022, 8.135, 18.462], [0.38, 9.452, 20.239], [9.106, 1.433, 23.451], [5.608, 2.907, 22.068], [2.022, 0.4, 19.786], [5.612, 5.435, 21.875], [1.747, 1.731, 18.102], [0.266, 6.734, 19.986], [0.287, 3.057, 18.773], [5.08, 7.202, 19.163], [3.862, 0.134, 23.822], [2.112, 2.904, 22.062], [0.36, 2.577, 23.874], [9.178, 0.332, 19.66], [5.607, 0.184, 21.864], [3.861, 7.828, 23.879], [7.408, 4.126, 20.16], [2.11, 8.154, 22.065], [7.282, 6.616, 19.814], [5.612, 6.682, 23.462], [5.587, 2.666, 18.856], [0.729, 0.628, 16.626], [5.608, 1.429, 23.452], [9.084, 7.281, 18.158], [3.822, 4.475, 20.195], [0.352, 0.136, 23.822], [5.512, 0.7, 19.769], [6.982, 1.863, 16.742], [2.023, 5.558, 19.806], [1.452, 2.427, 15.694], [9.204, 4.269, 18.296], [0.3, 1.557, 20.174], [7.357, 5.387, 23.839], [9.109, 6.684, 23.461], [3.857, 2.576, 23.881], [3.86, 4.02, 22.356], [2.107, 0.181, 21.869], [3.495, 7.895, 16.445], [3.86, 5.386, 23.831], [3.754, 9.604, 20.199], [4.833, 5.489, 12.37], [0.483, 8.008, 16.361], [6.187, 1.962, 13.905], [5.615, 8.07, 14.15], [9.031, 7.838, 15.722], [10.013, 10.003, 17.963], [7.527, 7.183, 14.397], [5.548, 9.796, 18.292], [1.888, 4.251, 18.278], [7.448, 1.464, 19.715], [3.114, 6.394, 11.975], [1.684, 3.451, 12.996], [6.94, 4.653, 15.08], [1.916, 10.187, 15.366], [2.724, 2.981, 14.517], [4.417, 4.893, 17.762], [5.662, 1.187, 15.57], [7.549, 2.953, 18.299], [3.744, 4.211, 15.427], [5.452, 5.376, 16.108], [8.501, 0.862, 13.019], [1.395, 7.314, 13.864], [2.153, 8.366, 15.284], [9.284, 5.925, 15.405], [7.821, 8.824, 16.68], [6.765, 4.609, 17.695]]}, "structure_after_r2SCAN": {"cell_angstrom": [10.5, 10.5, 29.0], "elements": "O O Si O O O O Si O O O Si O O O Si O Si Si O O O O O O O Si O Si Si O O O Si O O Si O Si O Si O O O O Si O O Si O Si O O O O Si O O Si O O Si Si O O Si Si O Si Si O O O Hf O Hf O Hf Hf Hf Hf Hf O O O O O Hf O O O O O O O Hf O Hf O Hf O Hf O O Hf O Hf O Hf O O O Hf O O O O Hf O O O O O Hf O Hf Hf O O O Hf O Hf O O O O Hf O Hf O O O O Sc O O Sc Ta O O O O O O O O O Ta O Ta Ta O Ta O O Ta O O O", "tags": "01110110011110011111010011011001010100000110011000001100011110110000110111122212122222121112121122212221112212111122212212121121121111112222212111111111111111111111111111", "positions_angstrom": [[8.967, 6.445, 8.159], [0.305, 10.288, 12.733], [1.296, 2.572, 11.555], [5.064, 6.89, 9.623], [9.405, 0.626, 8.045], [8.489, 4.845, 12.813], [9.094, 4.838, 10.247], [9.169, 3.607, 6.29], [5.308, 5.463, 5.331], [5.664, 9.685, 15.03], [9.837, 0.56, 15.172], [8.056, 5.354, 14.271], [4.908, 5.905, 14.226], [7.286, 8.563, 7.923], [1.901, 3.538, 7.572], [1.337, 10.224, 11.492], [8.62, 0.435, 10.443], [2.046, 4.336, 8.974], [9.706, 10.353, 9.411], [3.317, 9.721, 9.957], [4.008, 9.13, 7.412], [3.626, 4.746, 9.168], [6.119, 5.39, 7.764], [0.86, 5.498, 8.832], [3.503, 8.218, 13.576], [9.276, 8.802, 14.139], [3.455, 10.267, 8.407], [7.738, 2.771, 11.358], [2.467, 7.485, 12.469], [6.698, 5.622, 6.212], [3.082, 10.198, 5.25], [0.674, 0.013, 10.039], [2.336, 0.606, 7.583], [9.575, -0.139, 13.76], [7.866, 4.524, 5.865], [2.149, 1.158, 11.697], [9.377, 0.523, 6.418], [7.292, 7.122, 5.856], [1.704, 3.716, 5.969], [3.676, 7.601, 5.116], [1.979, 0.696, 5.989], [1.863, 8.705, 11.606], [5.727, 7.392, 12.142], [3.804, 6.419, 7.296], [4.608, 0.813, 8.93], [4.945, 1.93, 12.822], [5.872, 9.325, 10.403], [8.884, 2.026, 5.966], [8.414, 7.812, 8.833], [9.402, 3.874, 7.875], [4.685, 5.792, 8.487], [0.396, 0.261, 5.841], [1.7, 3.368, 10.22], [4.321, 3.384, 12.624], [2.661, 4.949, 5.406], [9.754, 5.168, 8.78], [0.123, 4.007, 5.608], [10.222, 2.249, 11.559], [8.754, 1.557, 11.602], [6.447, 4.956, 11.123], [7.632, 7.462, 10.212], [7.172, 8.71, 6.289], [7.93, 4.407, 11.324], [5.024, 0.94, 11.579], [8.358, 9.813, 5.92], [4.127, 9.036, 5.795], [3.829, 6.07, 5.713], [2.122, 2.226, 5.413], [6.079, 7.723, 10.597], [4.78, -0.018, 10.325], [5.762, 9.239, 5.623], [9.646, 8.768, 9.135], [9.22, 1.583, 17.932], [3.602, 2.765, 18.008], [5.953, 6.786, 16.545], [3.84, 8.972, 22.13], [0.339, 5.09, 23.61], [2.087, 1.135, 23.234], [3.849, 8.254, 18.151], [7.336, 3.728, 22.14], [5.661, 4.987, 19.342], [2.088, 6.387, 23.238], [9.078, 5.138, 21.659], [7.34, 7.535, 23.665], [9.076, -0.113, 21.647], [0.338, 7.533, 23.661], [3.624, 1.36, 19.595], [0.338, 3.724, 22.136], [7.589, 9.119, 19.806], [2.319, 6.961, 18.591], [3.865, 1.302, 13.974], [5.591, 7.857, 21.85], [2.067, 9.423, 17.883], [2.087, 5.137, 21.655], [4.204, 1.482, 16.573], [0.439, 7.932, 18.358], [7.336, 2.282, 23.663], [7.338, 8.974, 22.131], [9.084, 2.611, 21.847], [9.019, 5.43, 19.494], [9.087, 7.857, 21.847], [0.337, 8.972, 22.132], [7.332, -0.16, 23.605], [0.324, 4.02, 20.097], [6.999, 7.88, 18.278], [0.372, 9.165, 20.029], [9.084, 1.137, 23.233], [5.586, 2.611, 21.849], [2.003, 0.122, 19.578], [5.589, 5.139, 21.657], [1.738, 1.464, 17.923], [0.249, 6.447, 19.765], [0.254, 2.778, 18.556], [5.077, 6.946, 18.978], [3.839, -0.162, 23.604], [2.09, 2.608, 21.844], [0.338, 2.281, 23.656], [9.157, 0.065, 19.45], [5.585, -0.112, 21.645], [3.838, 7.532, 23.661], [7.404, 3.853, 19.964], [2.088, 7.858, 21.846], [7.276, 6.34, 19.608], [5.59, 6.386, 23.243], [5.562, 2.428, 18.704], [0.808, 0.33, 16.428], [5.586, 1.133, 23.234], [9.074, 7.024, 17.941], [3.783, 4.184, 19.996], [0.33, -0.16, 23.603], [5.476, 0.438, 19.571], [6.957, 1.635, 16.581], [1.999, 5.283, 19.59], [1.481, 2.13, 15.498], [9.173, 4.002, 18.071], [0.28, 1.281, 19.966], [7.335, 5.091, 23.621], [9.087, 6.388, 23.243], [3.835, 2.28, 23.663], [3.838, 3.724, 22.138], [2.085, -0.115, 21.651], [3.486, 7.592, 16.233], [3.838, 5.09, 23.612], [3.726, 9.319, 19.982], [4.813, 5.372, 12.186], [0.475, 7.767, 16.167], [6.207, 1.857, 13.838], [5.566, 7.804, 14.14], [9.0, 7.609, 15.573], [10.035, 9.753, 17.776], [7.512, 6.934, 14.293], [5.527, 9.541, 18.092], [1.852, 3.989, 18.065], [7.406, 1.179, 19.531], [3.09, 6.247, 11.721], [1.62, 3.425, 12.91], [6.926, 4.414, 14.965], [1.941, 9.9, 15.121], [2.706, 2.819, 14.344], [4.392, 4.666, 17.632], [5.617, 0.954, 15.425], [7.515, 2.689, 18.123], [3.704, 3.97, 15.372], [5.42, 5.12, 15.969], [8.459, 0.728, 12.97], [1.365, 7.066, 13.634], [2.132, 8.074, 15.081], [9.288, 5.684, 15.289], [7.795, 8.61, 16.526], [6.728, 4.377, 17.523]]}, "run_times": ["melt and quench of 2 cells with the learned potential PET-MAD, 64 runs (170 atoms): 2,195 to 5,505 s each on 4 vCPUs (AMD EPYC, Intel Xeon).", "r²SCAN relaxation, 126 runs (170 atoms): 146 to 971 s each on 16 vCPUs (AMD EPYC, Intel Xeon).", "HSE06 single point, 4 runs (170 atoms): 446 to 531 s each on 16 vCPUs (AMD EPYC)."]}